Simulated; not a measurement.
{"material": "amorphous Ba₀.₆Al₀.₄O₁.₂ on 4H-SiC", "family": "amorphous insulators on GaN and silicon carbide", "design": {"channel": "4H-SiC", "host": "Ba", "guest": "Al", "share": 0.4, "nitrogen": 0}, "what": "one periodic stack of amorphous Ba₀.₆Al₀.₄O₁.₂ and 4H-SiC(0001), with two interfaces", "formula": "Al18Ba27C120H24O66Si120", "method": "Quenched from the melt with the learned potential PET-MAD, and partly relaxed in r²SCAN with the channel's inner planes held. The barriers use this stack's line-up, HSE06 edges for the channel, and dielectric-dependent PBE0 edges for the vibrating glass. The channel is two mirrored halves, whose backs are capped with hydrogen and face each other across a gap.", "check_against_measurements": {"summary": "Barriers for holes were compared with 18 photoemission values from three groups, mostly of simple oxides on GaN. A change of insulator within one group's values was 0.63 eV off, against 1.03 eV for predicting no change, but among the metal oxides alone it was hardly better than predicting no change. Barriers for electrons failed the same check (1.6 eV off, no better than no change), and oxynitrides, the interface's own dipole and the other properties are unchecked.", "properties": {"barrier for holes": {"bar": "missed, with an error in a change of 0.63 eV, where 0.5 was allowed and predicting no change gives 1.03", "least_change_taken_as_resolved": "0.65 eV"}}, "failed": {"barrier for electrons": "an error in a change of 1.63 eV, against a bar of 0.50 and 1.60 for predicting no change"}}, "known_limit": "Against 12 measured cases on GaN and SiC, ten of this method's conduction edges were within about 0.8 eV, as often high as low. MgO's was about 3 eV too low, and that of an oxide of Al and Ti 1.5 eV too high. So a change in the barrier for electrons between insulators was no better than predicting none.", "caveats": ["By our own rule, a cell is partly crystallised if its cations' strongest Bragg peak is over half a perfect crystal's. Glassy ones have 0.15 to 0.4 of it, and some lie between.", "The hybrid's gaps of these glasses can miss those of real films by about 2 eV either way. Silica's is 9.9 eV against a measured 8.9 (Afanas'ev and Stesmans, 2000), and MgO's barriers on GaN are 2.3 eV for holes and 0.1 for electrons, against a measured 1.2 and 2.8 (Supardan and colleagues, 2019)."], "quench_ps": 13.8, "partly_crystallised": false, "strongest_bragg_peak_of_the_cations": 0.216, "barriers_ev": {"electrons": 0.32, "holes": 1.9}, "r2scan_gap_at_one_k_point_ev": 1.45, "largest_force_left_ev_angstrom": 0.145, "structure_from_learned_potential": {"lattice_angstrom": [[9.228, 5.328, 0.0], [-9.228, 5.328, 0.0], [0.0, 0.0, 50.043]], "sites_fractional": [["Si", 0.0033, 0.5057, 0.5469], ["Si", 0.1674, 0.8381, 0.5503], ["Si", 0.0053, 0.0094, 0.5489], ["Si", 0.1681, 0.3381, 0.5456], ["Si", 0.3361, 0.6729, 0.5487], ["Si", 0.334, 0.1686, 0.5462], ["Si", 0.5022, 0.5027, 0.5379], ["Si", 0.6673, 0.8361, 0.5481], ["Si", 0.5015, 0.0052, 0.55], ["Si", 0.674, 0.3416, 0.5488], ["Si", 0.8363, 0.6719, 0.5476], ["Si", 0.8365, 0.1731, 0.5492], ["C", 0.1699, 0.6725, 0.5356], ["C", 0.3344, 0.0023, 0.5356], ["C", 0.1689, 0.1712, 0.534], ["C", 0.3356, 0.5052, 0.5341], ["C", 0.5021, 0.8385, 0.5357], ["C", 0.5042, 0.3352, 0.5349], ["C", 0.6697, 0.6703, 0.5342], ["C", 0.8359, 0.0043, 0.5362], ["C", 0.6686, 0.1724, 0.5364], ["C", 0.8357, 0.5055, 0.5345], ["C", 0.0014, 0.8396, 0.5362], ["C", 0.0019, 0.338, 0.5346], ["Si", 0.1675, 0.6686, 0.4979], ["Si", 0.3331, 0.9992, 0.4979], ["Si", 0.1659, 0.1661, 0.4969], ["Si", 0.3326, 0.5012, 0.4961], ["Si", 0.5002, 0.8352, 0.498], ["Si", 0.501, 0.3323, 0.4963], ["Si", 0.6684, 0.6685, 0.4962], ["Si", 0.8338, 0.0011, 0.498], ["Si", 0.6671, 0.1674, 0.4982], ["Si", 0.834, 0.5006, 0.4972], ["Si", 0.0008, 0.8347, 0.498], ["Si", 0.9994, 0.3335, 0.4972], ["C", 0.1667, 0.5, 0.4848], ["C", 0.3333, 0.8333, 0.4848], ["C", 0.1667, 1.0, 0.4848], ["C", 0.3333, 0.3333, 0.4848], ["C", 0.5, 0.6667, 0.4848], ["C", 0.5, 0.1667, 0.4848], ["C", 0.6667, 0.5, 0.4848], ["C", 0.8333, 0.8333, 0.4848], ["C", 0.6667, 1.0, 0.4848], ["C", 0.8333, 0.3333, 0.4848], ["C", 0.0, 0.6667, 0.4848], ["C", 0.0, 0.1667, 0.4848], ["Si", 0.1667, 0.5, 0.447], ["Si", 0.3333, 0.8333, 0.447], ["Si", 0.1667, 1.0, 0.447], ["Si", 0.3333, 0.3333, 0.447], ["Si", 0.5, 0.6667, 0.447], ["Si", 0.5, 0.1667, 0.447], ["Si", 0.6667, 0.5, 0.447], ["Si", 0.8333, 0.8333, 0.447], ["Si", 0.6667, 1.0, 0.447], ["Si", 0.8333, 0.3333, 0.447], ["Si", 0.0, 0.6667, 0.447], ["Si", 0.0, 0.1667, 0.447], ["C", 0.1667, 0.6667, 0.4344], ["C", 0.3333, 0.0, 0.4344], ["C", 0.1667, 0.1667, 0.4344], ["C", 0.3333, 0.5, 0.4344], ["C", 0.5, 0.8333, 0.4344], ["C", 0.5, 0.3333, 0.4344], ["C", 0.6667, 0.6667, 0.4344], ["C", 0.8333, 0.0, 0.4344], ["C", 0.6667, 0.1667, 0.4344], ["C", 0.8333, 0.5, 0.4344], ["C", 0.0, 0.8333, 0.4344], ["C", 0.0, 0.3333, 0.4344], ["Si", 0.1667, 0.6667, 0.3967], ["Si", 0.3333, 0.0, 0.3967], ["Si", 0.1667, 0.1667, 0.3967], ["Si", 0.3333, 0.5, 0.3967], ["Si", 0.5, 0.8333, 0.3967], ["Si", 0.5, 0.3333, 0.3967], ["Si", 0.6667, 0.6667, 0.3967], ["Si", 0.8333, 0.0, 0.3967], ["Si", 0.6667, 0.1667, 0.3967], ["Si", 0.8333, 0.5, 0.3967], ["Si", 0.0, 0.8333, 0.3967], ["Si", 0.0, 0.3333, 0.3967], ["C", 1.0, 0.5, 0.3842], ["C", 0.1667, 0.8333, 0.3842], ["C", 0.0, 0.0, 0.3842], ["C", 0.1667, 0.3333, 0.3842], ["C", 0.3333, 0.6667, 0.3842], ["C", 0.3333, 0.1667, 0.3842], ["C", 0.5, 0.5, 0.3842], ["C", 0.6667, 0.8333, 0.3842], ["C", 0.5, 1.0, 0.3842], ["C", 0.6667, 0.3333, 0.3842], ["C", 0.8333, 0.6667, 0.3842], ["C", 0.8333, 0.1667, 0.3842], ["Si", 1.0, 0.5, 0.3464], ["Si", 0.1667, 0.8333, 0.3464], ["Si", 0.0, 0.0, 0.3464], ["Si", 0.1667, 0.3333, 0.3464], ["Si", 0.3333, 0.6667, 0.3464], ["Si", 0.3333, 0.1667, 0.3464], ["Si", 0.5, 0.5, 0.3464], ["Si", 0.6667, 0.8333, 0.3464], ["Si", 0.5, 1.0, 0.3464], ["Si", 0.6667, 0.3333, 0.3464], ["Si", 0.8333, 0.6667, 0.3464], ["Si", 0.8333, 0.1667, 0.3464], ["C", 0.1667, 0.6667, 0.3338], ["C", 0.3333, 0.0, 0.3338], ["C", 0.1667, 0.1667, 0.3338], ["C", 0.3333, 0.5, 0.3338], ["C", 0.5, 0.8333, 0.3338], ["C", 0.5, 0.3333, 0.3338], ["C", 0.6667, 0.6667, 0.3338], ["C", 0.8333, 0.0, 0.3338], ["C", 0.6667, 0.1667, 0.3338], ["C", 0.8333, 0.5, 0.3338], ["C", 0.0, 0.8333, 0.3338], ["C", 0.0, 0.3333, 0.3338], ["H", 0.1667, 0.6667, 0.3124], ["H", 0.3333, 0.0, 0.3124], ["H", 0.1667, 0.1667, 0.3124], ["H", 0.3333, 0.5, 0.3124], ["H", 0.5, 0.8333, 0.3124], ["H", 0.5, 0.3333, 0.3124], ["H", 0.6667, 0.6667, 0.3124], ["H", 0.8333, 0.0, 0.3124], ["H", 0.6667, 0.1667, 0.3124], ["H", 0.8333, 0.5, 0.3124], ["H", 0.0, 0.8333, 0.3124], ["H", 0.0, 0.3333, 0.3124], ["Si", 0.9997, 0.5016, 0.9988], ["Si", 0.1634, 0.8352, 0.0004], ["Si", 0.0034, 0.0107, 0.9994], ["Si", 0.1664, 0.3359, 0.9995], ["Si", 0.3322, 0.6694, 0.9989], ["Si", 0.3339, 0.1706, 0.001], ["Si", 0.4993, 0.5015, 0.9991], ["Si", 0.6702, 0.8331, 0.9987], ["Si", 0.4973, 0.9976, 0.0004], ["Si", 0.6658, 0.3326, 0.0015], ["Si", 0.8272, 0.6591, 1.0], ["Si", 0.8307, 0.1653, 0.9996], ["C", 0.1656, 0.6682, 0.0124], ["C", 0.332, 0.0012, 0.0123], ["C", 0.169, 0.1719, 0.0133], ["C", 0.333, 0.503, 0.0117], ["C", 0.5005, 0.8326, 0.0117], ["C", 0.5009, 0.3365, 0.0129], ["C", 0.6643, 0.6654, 0.0123], ["C", 0.8331, 0.0016, 0.0122], ["C", 0.6644, 0.1643, 0.0131], ["C", 0.8341, 0.4977, 0.013], ["C", 0.996, 0.8351, 0.0114], ["C", 0.9986, 0.3337, 0.0112], ["Si", 0.1664, 0.6667, 0.0501], ["Si", 0.3331, 0.0001, 0.0504], ["Si", 0.1669, 0.1677, 0.0505], ["Si", 0.3335, 0.5008, 0.0499], ["Si", 0.5002, 0.8329, 0.0499], ["Si", 0.5002, 0.3344, 0.0505], ["Si", 0.6659, 0.6663, 0.05], ["Si", 0.8332, 0.0001, 0.05], ["Si", 0.6664, 0.1659, 0.0506], ["Si", 0.8339, 0.4998, 0.0504], ["Si", 0.999, 0.8337, 0.0498], ["Si", 0.9997, 0.3334, 0.0498], ["C", 0.1667, 0.5, 0.0628], ["C", 0.3333, 0.8333, 0.0628], ["C", 0.1667, 1.0, 0.0628], ["C", 0.3333, 0.3333, 0.0628], ["C", 0.5, 0.6667, 0.0628], ["C", 0.5, 0.1667, 0.0628], ["C", 0.6667, 0.5, 0.0628], ["C", 0.8333, 0.8333, 0.0628], ["C", 0.6667, 1.0, 0.0628], ["C", 0.8333, 0.3333, 0.0628], ["C", 0.0, 0.6667, 0.0628], ["C", 0.0, 0.1667, 0.0628], ["Si", 0.1667, 0.5, 0.1006], ["Si", 0.3333, 0.8333, 0.1006], ["Si", 0.1667, 1.0, 0.1006], ["Si", 0.3333, 0.3333, 0.1006], ["Si", 0.5, 0.6667, 0.1006], ["Si", 0.5, 0.1667, 0.1006], ["Si", 0.6667, 0.5, 0.1006], ["Si", 0.8333, 0.8333, 0.1006], ["Si", 0.6667, 1.0, 0.1006], ["Si", 0.8333, 0.3333, 0.1006], ["Si", 0.0, 0.6667, 0.1006], ["Si", 0.0, 0.1667, 0.1006], ["C", 0.1667, 0.6667, 0.1132], ["C", 0.3333, 0.0, 0.1132], ["C", 0.1667, 0.1667, 0.1132], ["C", 0.3333, 0.5, 0.1132], ["C", 0.5, 0.8333, 0.1132], ["C", 0.5, 0.3333, 0.1132], ["C", 0.6667, 0.6667, 0.1132], ["C", 0.8333, 0.0, 0.1132], ["C", 0.6667, 0.1667, 0.1132], ["C", 0.8333, 0.5, 0.1132], ["C", 0.0, 0.8333, 0.1132], ["C", 0.0, 0.3333, 0.1132], ["Si", 0.1667, 0.6667, 0.151], ["Si", 0.3333, 0.0, 0.151], ["Si", 0.1667, 0.1667, 0.151], ["Si", 0.3333, 0.5, 0.151], ["Si", 0.5, 0.8333, 0.151], ["Si", 0.5, 0.3333, 0.151], ["Si", 0.6667, 0.6667, 0.151], ["Si", 0.8333, 0.0, 0.151], ["Si", 0.6667, 0.1667, 0.151], ["Si", 0.8333, 0.5, 0.151], ["Si", 0.0, 0.8333, 0.151], ["Si", 0.0, 0.3333, 0.151], ["C", 1.0, 0.5, 0.1634], ["C", 0.1667, 0.8333, 0.1634], ["C", 0.0, 0.0, 0.1634], ["C", 0.1667, 0.3333, 0.1634], ["C", 0.3333, 0.6667, 0.1634], ["C", 0.3333, 0.1667, 0.1634], ["C", 0.5, 0.5, 0.1634], ["C", 0.6667, 0.8333, 0.1634], ["C", 0.5, 1.0, 0.1634], ["C", 0.6667, 0.3333, 0.1634], ["C", 0.8333, 0.6667, 0.1634], ["C", 0.8333, 0.1667, 0.1634], ["Si", 1.0, 0.5, 0.2013], ["Si", 0.1667, 0.8333, 0.2013], ["Si", 0.0, 0.0, 0.2013], ["Si", 0.1667, 0.3333, 0.2013], ["Si", 0.3333, 0.6667, 0.2013], ["Si", 0.3333, 0.1667, 0.2013], ["Si", 0.5, 0.5, 0.2013], ["Si", 0.6667, 0.8333, 0.2013], ["Si", 0.5, 1.0, 0.2013], ["Si", 0.6667, 0.3333, 0.2013], ["Si", 0.8333, 0.6667, 0.2013], ["Si", 0.8333, 0.1667, 0.2013], ["C", 0.1667, 0.6667, 0.2139], ["C", 0.3333, 0.0, 0.2139], ["C", 0.1667, 0.1667, 0.2139], ["C", 0.3333, 0.5, 0.2139], ["C", 0.5, 0.8333, 0.2139], ["C", 0.5, 0.3333, 0.2139], ["C", 0.6667, 0.6667, 0.2139], ["C", 0.8333, 0.0, 0.2139], ["C", 0.6667, 0.1667, 0.2139], ["C", 0.8333, 0.5, 0.2139], ["C", 0.0, 0.8333, 0.2139], ["C", 0.0, 0.3333, 0.2139], ["H", 0.1667, 0.6667, 0.2352], ["H", 0.3333, 0.0, 0.2352], ["H", 0.1667, 0.1667, 0.2352], ["H", 0.3333, 0.5, 0.2352], ["H", 0.5, 0.8333, 0.2352], ["H", 0.5, 0.3333, 0.2352], ["H", 0.6667, 0.6667, 0.2352], ["H", 0.8333, 0.0, 0.2352], ["H", 0.6667, 0.1667, 0.2352], ["H", 0.8333, 0.5, 0.2352], ["H", 0.0, 0.8333, 0.2352], ["H", 0.0, 0.3333, 0.2352], ["O", 0.3114, 0.2897, 0.9192], ["O", 0.9628, 0.8046, 0.7978], ["O", 0.3815, 0.1872, 0.8328], ["Al", 0.1829, 0.018, 0.6848], ["Ba", 0.6381, 0.4783, 0.7363], ["Ba", 0.7054, 0.9851, 0.6155], ["O", 0.1607, 0.3949, 0.7698], ["O", 0.2212, 0.5949, 0.7059], ["Al", 0.0069, 0.2364, 0.7824], ["Al", 0.2593, 0.5786, 0.7822], ["Ba", 0.3273, 0.8189, 0.6172], ["O", 0.8986, 0.5527, 0.628], ["O", 0.3214, 0.6787, 0.9657], ["O", 0.9899, 0.0595, 0.858], ["O", 0.8287, 0.6628, 0.5804], ["O", 0.8181, 0.5306, 0.7744], ["O", 0.807, 0.929, 0.9054], ["O", 0.3372, 0.6579, 0.5805], ["O", 0.3363, 0.6131, 0.8144], ["Ba", 0.0565, 0.6372, 0.6734], ["Al", 0.9117, 0.1622, 0.8473], ["O", 0.1333, 0.6501, 0.7833], ["O", 0.6837, 0.3689, 0.5817], ["Al", 0.0513, 0.9483, 0.775], ["Al", 0.0886, 0.7408, 0.8912], ["Al", 0.1951, 0.2026, 0.5936], ["O", 0.4996, 0.0093, 0.5822], ["O", 0.4833, 0.484, 0.9658], ["O", 0.4783, 0.0493, 0.7941], ["O", 0.8142, 0.1655, 0.9664], ["O", 0.6237, 0.1559, 0.9211], ["Ba", 0.5451, 0.8304, 0.9293], ["Ba", 0.7034, 0.2572, 0.8744], ["Ba", 0.6672, 0.4663, 0.9304], ["Al", 0.4018, 0.1657, 0.7982], ["O", 0.8451, 0.1828, 0.5811], ["O", 0.8153, 0.7548, 0.8576], ["O", 0.7754, 0.755, 0.7289], ["Ba", 0.5544, 0.0652, 0.689], ["Ba", 0.4596, 0.8781, 0.8318], ["Al", 0.3878, 0.6537, 0.7225], ["Ba", 0.3463, 0.3428, 0.8675], ["O", 0.6793, 0.8294, 0.9665], ["O", 0.989, 0.5052, 0.5792], ["O", 0.3859, 0.6842, 0.7574], ["Ba", 0.9946, 0.8677, 0.6228], ["O", 0.4979, 0.6788, 0.6413], ["Ba", 0.494, 0.5633, 0.6017], ["Ba", 0.3294, 0.9015, 0.7508], ["O", 0.8889, 0.573, 0.7128], ["O", 0.6065, 0.4689, 0.8787], ["Ba", 0.7322, 0.9571, 0.7468], ["O", 0.0175, 0.3307, 0.669], ["O", 0.8025, 0.4935, 0.8382], ["O", 0.183, 0.7339, 0.9198], ["O", 0.3361, 0.185, 0.9683], ["Ba", 0.0754, 0.523, 0.8396], ["Ba", 0.6757, 0.5934, 0.8088], ["O", 0.0151, 0.5172, 0.9658], ["Al", 0.3242, 0.3305, 0.953], ["O", 0.544, 0.0394, 0.6425], ["O", 0.439, 0.5216, 0.7149], ["O", 0.2332, 0.0539, 0.7821], ["Ba", 0.6897, 0.8003, 0.6812], ["Ba", 0.9875, 0.2085, 0.9254], ["Al", 0.7838, 0.5826, 0.8668], ["O", 0.2219, 0.9657, 0.6529], ["O", 0.1327, 0.1566, 0.6886], ["O", 0.5102, 0.8349, 0.7115], ["Ba", 0.7332, 0.2796, 0.8003], ["Ba", 0.2656, 0.2507, 0.7401], ["Ba", 0.3152, 0.0321, 0.9292], ["O", 0.0168, 0.0406, 0.9676], ["O", 0.9914, 0.2529, 0.8167], ["O", 0.7215, 0.0823, 0.8425], ["Al", 0.9331, 0.753, 0.7209], ["O", 0.1771, 0.3397, 0.9665], ["O", 0.6648, 0.8106, 0.5796], ["O", 0.9616, 0.2997, 0.8721], ["O", 0.8262, 0.0906, 0.702], ["O", 0.1973, 0.7723, 0.8626], ["O", 0.9085, 0.5918, 0.8912], ["O", 0.2585, 0.2771, 0.6244], ["O", 0.1632, 0.8412, 0.5823], ["Al", 0.8498, 0.523, 0.5949], ["O", 0.1635, 0.8307, 0.9673], ["O", 0.3364, 0.1879, 0.5785], ["O", 0.4972, 0.3264, 0.7795], ["O", 0.8567, 0.2221, 0.7651], ["Al", 0.901, 0.9069, 0.879], ["O", 0.0014, 0.0764, 0.7687], ["Ba", 0.0135, 0.3504, 0.6173], ["Al", 0.9652, 0.1463, 0.6774], ["Al", 0.1632, 0.6758, 0.9531], ["Ba", 0.4823, 0.1999, 0.6202], ["O", 0.8075, 0.6288, 0.9684], ["Al", 0.9876, 0.6774, 0.7776], ["Ba", 0.2961, 0.4334, 0.6702], ["O", 0.0347, 0.041, 0.5817], ["O", 0.1802, 0.3425, 0.578], ["O", 0.0457, 0.8175, 0.7504], ["O", 0.6606, 0.3153, 0.9688], ["O", 0.3258, 0.0723, 0.7089], ["O", 0.5035, 0.0052, 0.967], ["Al", 0.6573, 0.1639, 0.955], ["Ba", 0.9212, 0.8354, 0.9403], ["O", 0.0219, 0.8504, 0.6925], ["Ba", 0.1327, 0.9461, 0.8376], ["Ba", 0.98, 0.3912, 0.7256], ["O", 0.0594, 0.8955, 0.8924], ["O", 0.8956, 0.0215, 0.6502]]}, "structure_after_r2scan": {"lattice_angstrom": [[9.228, 5.328, 0.0], [-9.228, 5.328, 0.0], [0.0, 0.0, 50.043]], "sites_fractional": [["Si", 0.0035, 0.5036, 0.5469], ["Si", 0.169, 0.8358, 0.5504], ["Si", 0.0028, 0.0036, 0.5486], ["Si", 0.1694, 0.3344, 0.5463], ["Si", 0.3343, 0.6685, 0.5485], ["Si", 0.3347, 0.166, 0.5459], ["Si", 0.5024, 0.5007, 0.5386], ["Si", 0.6646, 0.8317, 0.5489], ["Si", 0.502, 0.002, 0.5501], ["Si", 0.6728, 0.3381, 0.5481], ["Si", 0.8365, 0.6688, 0.5479], ["Si", 0.8377, 0.1719, 0.5496], ["C", 0.1693, 0.67, 0.5356], ["C", 0.3354, 0.0003, 0.5356], ["C", 0.1681, 0.1675, 0.5342], ["C", 0.3352, 0.5018, 0.5342], ["C", 0.501, 0.8351, 0.5359], ["C", 0.5038, 0.3334, 0.5346], ["C", 0.6701, 0.6685, 0.5346], ["C", 0.8339, 0.0011, 0.5367], ["C", 0.6693, 0.1697, 0.5364], ["C", 0.8357, 0.5029, 0.5345], ["C", 0.0016, 0.8361, 0.5363], ["C", 0.0036, 0.3362, 0.5351], ["Si", 0.1675, 0.6683, 0.4979], ["Si", 0.3331, 0.9987, 0.4979], ["Si", 0.1657, 0.1656, 0.497], ["Si", 0.3327, 0.5006, 0.4962], ["Si", 0.5, 0.8346, 0.4981], ["Si", 0.5009, 0.3323, 0.4962], ["Si", 0.6682, 0.668, 0.4964], ["Si", 0.8331, 0.0004, 0.4983], ["Si", 0.6674, 0.167, 0.4982], ["Si", 0.8342, 0.5004, 0.4973], ["Si", 0.0008, 0.8338, 0.4981], ["Si", 1.0, 0.3332, 0.4975], ["C", 0.1667, 0.5, 0.4848], ["C", 0.3333, 0.8333, 0.4848], ["C", 0.1667, 1.0, 0.4848], ["C", 0.3333, 0.3333, 0.4848], ["C", 0.5, 0.6667, 0.4848], ["C", 0.5, 0.1667, 0.4848], ["C", 0.6667, 0.5, 0.4848], ["C", 0.8333, 0.8333, 0.4848], ["C", 0.6667, 1.0, 0.4848], ["C", 0.8333, 0.3333, 0.4848], ["C", 0.0, 0.6667, 0.4848], ["C", 0.0, 0.1667, 0.4848], ["Si", 0.1667, 0.5, 0.447], ["Si", 0.3333, 0.8333, 0.447], ["Si", 0.1667, 1.0, 0.447], ["Si", 0.3333, 0.3333, 0.447], ["Si", 0.5, 0.6667, 0.447], ["Si", 0.5, 0.1667, 0.447], ["Si", 0.6667, 0.5, 0.447], ["Si", 0.8333, 0.8333, 0.447], ["Si", 0.6667, 1.0, 0.447], ["Si", 0.8333, 0.3333, 0.447], ["Si", 0.0, 0.6667, 0.447], ["Si", 0.0, 0.1667, 0.447], ["C", 0.1667, 0.6667, 0.4344], ["C", 0.3333, 0.0, 0.4344], ["C", 0.1667, 0.1667, 0.4344], ["C", 0.3333, 0.5, 0.4344], ["C", 0.5, 0.8333, 0.4344], ["C", 0.5, 0.3333, 0.4344], ["C", 0.6667, 0.6667, 0.4344], ["C", 0.8333, 0.0, 0.4344], ["C", 0.6667, 0.1667, 0.4344], ["C", 0.8333, 0.5, 0.4344], ["C", 0.0, 0.8333, 0.4344], ["C", 0.0, 0.3333, 0.4344], ["Si", 0.1667, 0.6667, 0.3967], ["Si", 0.3333, 0.0, 0.3967], ["Si", 0.1667, 0.1667, 0.3967], ["Si", 0.3333, 0.5, 0.3967], ["Si", 0.5, 0.8333, 0.3967], ["Si", 0.5, 0.3333, 0.3967], ["Si", 0.6667, 0.6667, 0.3967], ["Si", 0.8333, 0.0, 0.3967], ["Si", 0.6667, 0.1667, 0.3967], ["Si", 0.8333, 0.5, 0.3967], ["Si", 0.0, 0.8333, 0.3967], ["Si", 0.0, 0.3333, 0.3967], ["C", 1.0, 0.5, 0.3842], ["C", 0.1667, 0.8333, 0.3842], ["C", 0.0, 0.0, 0.3842], ["C", 0.1667, 0.3333, 0.3842], ["C", 0.3333, 0.6667, 0.3842], ["C", 0.3333, 0.1667, 0.3842], ["C", 0.5, 0.5, 0.3842], ["C", 0.6667, 0.8333, 0.3842], ["C", 0.5, 1.0, 0.3842], ["C", 0.6667, 0.3333, 0.3842], ["C", 0.8333, 0.6667, 0.3842], ["C", 0.8333, 0.1667, 0.3842], ["Si", 1.0, 0.5, 0.3464], ["Si", 0.1667, 0.8333, 0.3464], ["Si", 0.0, 0.0, 0.3464], ["Si", 0.1667, 0.3333, 0.3464], ["Si", 0.3333, 0.6667, 0.3464], ["Si", 0.3333, 0.1667, 0.3464], ["Si", 0.5, 0.5, 0.3464], ["Si", 0.6667, 0.8333, 0.3464], ["Si", 0.5, 1.0, 0.3464], ["Si", 0.6667, 0.3333, 0.3464], ["Si", 0.8333, 0.6667, 0.3464], ["Si", 0.8333, 0.1667, 0.3464], ["C", 0.1667, 0.6667, 0.3338], ["C", 0.3333, 0.0, 0.3338], ["C", 0.1667, 0.1667, 0.3338], ["C", 0.3333, 0.5, 0.3338], ["C", 0.5, 0.8333, 0.3338], ["C", 0.5, 0.3333, 0.3338], ["C", 0.6667, 0.6667, 0.3338], ["C", 0.8333, 0.0, 0.3338], ["C", 0.6667, 0.1667, 0.3338], ["C", 0.8333, 0.5, 0.3338], ["C", 0.0, 0.8333, 0.3338], ["C", 0.0, 0.3333, 0.3338], ["H", 0.1667, 0.6667, 0.3124], ["H", 0.3333, 0.0, 0.3124], ["H", 0.1667, 0.1667, 0.3124], ["H", 0.3333, 0.5, 0.3124], ["H", 0.5, 0.8333, 0.3124], ["H", 0.5, 0.3333, 0.3124], ["H", 0.6667, 0.6667, 0.3124], ["H", 0.8333, 0.0, 0.3124], ["H", 0.6667, 0.1667, 0.3124], ["H", 0.8333, 0.5, 0.3124], ["H", 0.0, 0.8333, 0.3124], ["H", 0.0, 0.3333, 0.3124], ["Si", 0.9974, 0.4977, 0.9994], ["Si", 0.1617, 0.8317, 0.0006], ["Si", 0.0015, 0.0086, 0.9993], ["Si", 0.1651, 0.3335, 0.9998], ["Si", 0.3309, 0.6662, 0.9997], ["Si", 0.3321, 0.1672, 0.0011], ["Si", 0.4971, 0.498, 0.999], ["Si", 0.6688, 0.8313, 0.9991], ["Si", 0.4951, 0.9944, 0.001], ["Si", 0.6641, 0.3299, 0.0013], ["Si", 0.8251, 0.6562, 0.9999], ["Si", 0.8294, 0.1631, 0.0001], ["C", 0.164, 0.6655, 0.0127], ["C", 0.3299, 0.9983, 0.0124], ["C", 0.1676, 0.1693, 0.0133], ["C", 0.3319, 0.5004, 0.012], ["C", 0.4993, 0.8303, 0.0121], ["C", 0.4995, 0.3337, 0.0127], ["C", 0.6627, 0.6629, 0.0123], ["C", 0.832, 0.9997, 0.0125], ["C", 0.663, 0.1625, 0.0132], ["C", 0.832, 0.4952, 0.013], ["C", 0.9946, 0.8327, 0.0111], ["C", 0.9974, 0.331, 0.0117], ["Si", 0.1661, 0.6662, 0.0502], ["Si", 0.3326, 0.9997, 0.0504], ["Si", 0.1667, 0.1672, 0.0505], ["Si", 0.3334, 0.5003, 0.0499], ["Si", 0.5, 0.8325, 0.05], ["Si", 0.5001, 0.334, 0.0504], ["Si", 0.6654, 0.6657, 0.05], ["Si", 0.833, 0.9999, 0.0501], ["Si", 0.6662, 0.1657, 0.0506], ["Si", 0.8333, 0.4991, 0.0504], ["Si", 0.9986, 0.8332, 0.0496], ["Si", 0.9995, 0.3328, 0.0499], ["C", 0.1667, 0.5, 0.0628], ["C", 0.3333, 0.8333, 0.0628], ["C", 0.1667, 1.0, 0.0628], ["C", 0.3333, 0.3333, 0.0628], ["C", 0.5, 0.6667, 0.0628], ["C", 0.5, 0.1667, 0.0628], ["C", 0.6667, 0.5, 0.0628], ["C", 0.8333, 0.8333, 0.0628], ["C", 0.6667, 1.0, 0.0628], ["C", 0.8333, 0.3333, 0.0628], ["C", 0.0, 0.6667, 0.0628], ["C", 0.0, 0.1667, 0.0628], ["Si", 0.1667, 0.5, 0.1006], ["Si", 0.3333, 0.8333, 0.1006], ["Si", 0.1667, 1.0, 0.1006], ["Si", 0.3333, 0.3333, 0.1006], ["Si", 0.5, 0.6667, 0.1006], ["Si", 0.5, 0.1667, 0.1006], ["Si", 0.6667, 0.5, 0.1006], ["Si", 0.8333, 0.8333, 0.1006], ["Si", 0.6667, 1.0, 0.1006], ["Si", 0.8333, 0.3333, 0.1006], ["Si", 0.0, 0.6667, 0.1006], ["Si", 0.0, 0.1667, 0.1006], ["C", 0.1667, 0.6667, 0.1132], ["C", 0.3333, 0.0, 0.1132], ["C", 0.1667, 0.1667, 0.1132], ["C", 0.3333, 0.5, 0.1132], ["C", 0.5, 0.8333, 0.1132], ["C", 0.5, 0.3333, 0.1132], ["C", 0.6667, 0.6667, 0.1132], ["C", 0.8333, 0.0, 0.1132], ["C", 0.6667, 0.1667, 0.1132], ["C", 0.8333, 0.5, 0.1132], ["C", 0.0, 0.8333, 0.1132], ["C", 0.0, 0.3333, 0.1132], ["Si", 0.1667, 0.6667, 0.151], ["Si", 0.3333, 0.0, 0.151], ["Si", 0.1667, 0.1667, 0.151], ["Si", 0.3333, 0.5, 0.151], ["Si", 0.5, 0.8333, 0.151], ["Si", 0.5, 0.3333, 0.151], ["Si", 0.6667, 0.6667, 0.151], ["Si", 0.8333, 0.0, 0.151], ["Si", 0.6667, 0.1667, 0.151], ["Si", 0.8333, 0.5, 0.151], ["Si", 0.0, 0.8333, 0.151], ["Si", 0.0, 0.3333, 0.151], ["C", 1.0, 0.5, 0.1634], ["C", 0.1667, 0.8333, 0.1634], ["C", 0.0, 0.0, 0.1634], ["C", 0.1667, 0.3333, 0.1634], ["C", 0.3333, 0.6667, 0.1634], ["C", 0.3333, 0.1667, 0.1634], ["C", 0.5, 0.5, 0.1634], ["C", 0.6667, 0.8333, 0.1634], ["C", 0.5, 1.0, 0.1634], ["C", 0.6667, 0.3333, 0.1634], ["C", 0.8333, 0.6667, 0.1634], ["C", 0.8333, 0.1667, 0.1634], ["Si", 1.0, 0.5, 0.2013], ["Si", 0.1667, 0.8333, 0.2013], ["Si", 0.0, 0.0, 0.2013], ["Si", 0.1667, 0.3333, 0.2013], ["Si", 0.3333, 0.6667, 0.2013], ["Si", 0.3333, 0.1667, 0.2013], ["Si", 0.5, 0.5, 0.2013], ["Si", 0.6667, 0.8333, 0.2013], ["Si", 0.5, 1.0, 0.2013], ["Si", 0.6667, 0.3333, 0.2013], ["Si", 0.8333, 0.6667, 0.2013], ["Si", 0.8333, 0.1667, 0.2013], ["C", 0.1667, 0.6667, 0.2139], ["C", 0.3333, 0.0, 0.2139], ["C", 0.1667, 0.1667, 0.2139], ["C", 0.3333, 0.5, 0.2139], ["C", 0.5, 0.8333, 0.2139], ["C", 0.5, 0.3333, 0.2139], ["C", 0.6667, 0.6667, 0.2139], ["C", 0.8333, 0.0, 0.2139], ["C", 0.6667, 0.1667, 0.2139], ["C", 0.8333, 0.5, 0.2139], ["C", 0.0, 0.8333, 0.2139], ["C", 0.0, 0.3333, 0.2139], ["H", 0.1667, 0.6667, 0.2352], ["H", 0.3333, 0.0, 0.2352], ["H", 0.1667, 0.1667, 0.2352], ["H", 0.3333, 0.5, 0.2352], ["H", 0.5, 0.8333, 0.2352], ["H", 0.5, 0.3333, 0.2352], ["H", 0.6667, 0.6667, 0.2352], ["H", 0.8333, 0.0, 0.2352], ["H", 0.6667, 0.1667, 0.2352], ["H", 0.8333, 0.5, 0.2352], ["H", 0.0, 0.8333, 0.2352], ["H", 0.0, 0.3333, 0.2352], ["O", 0.2963, 0.2784, 0.919], ["O", 0.934, 0.7305, 0.7995], ["O", 0.3633, 0.1236, 0.8337], ["Al", 0.161, 0.9551, 0.6881], ["Ba", 0.6095, 0.4, 0.7359], ["Ba", 0.7244, 0.9884, 0.6154], ["O", 0.1264, 0.3193, 0.7711], ["O", 0.1875, 0.5172, 0.7076], ["Al", 0.9699, 0.1617, 0.7828], ["Al", 0.2264, 0.5005, 0.7842], ["Ba", 0.3282, 0.8018, 0.6177], ["O", 0.8835, 0.5271, 0.6282], ["O", 0.3185, 0.6719, 0.9666], ["O", 0.9501, 0.9881, 0.8568], ["O", 0.8289, 0.6568, 0.5808], ["O", 0.7898, 0.4583, 0.7747], ["O", 0.7618, 0.8473, 0.904], ["O", 0.3295, 0.6448, 0.5803], ["O", 0.305, 0.5276, 0.8164], ["Ba", 0.0457, 0.595, 0.6744], ["Al", 0.8715, 0.0912, 0.8476], ["O", 0.1049, 0.5768, 0.7868], ["O", 0.6796, 0.3622, 0.5811], ["Al", 0.0203, 0.874, 0.7764], ["Al", 0.0718, 0.6948, 0.8917], ["Al", 0.1896, 0.1828, 0.593], ["O", 0.5032, 0.0046, 0.5824], ["O", 0.4782, 0.4771, 0.9656], ["O", 0.4491, 0.9795, 0.7938], ["O", 0.8119, 0.1625, 0.9669], ["O", 0.6123, 0.1351, 0.9218], ["Ba", 0.5332, 0.8079, 0.9303], ["Ba", 0.6561, 0.1864, 0.873], ["Ba", 0.6637, 0.4596, 0.93], ["Al", 0.3741, 0.0962, 0.7989], ["O", 0.8514, 0.1867, 0.5817], ["O", 0.7853, 0.6839, 0.8567], ["O", 0.7446, 0.6789, 0.7301], ["Ba", 0.5131, 0.9891, 0.6886], ["Ba", 0.4257, 0.8033, 0.8311], ["Al", 0.3548, 0.5776, 0.7241], ["Ba", 0.3336, 0.3, 0.8654], ["O", 0.6793, 0.8296, 0.9669], ["O", 0.9887, 0.5035, 0.5794], ["O", 0.3521, 0.6078, 0.7593], ["Ba", 0.0015, 0.8494, 0.6227], ["O", 0.4366, 0.6142, 0.6427], ["Ba", 0.4792, 0.5453, 0.601], ["Ba", 0.3008, 0.8293, 0.7522], ["O", 0.8628, 0.5029, 0.7129], ["O", 0.5884, 0.4029, 0.8785], ["Ba", 0.7011, 0.8831, 0.7467], ["O", 0.9818, 0.2483, 0.6656], ["O", 0.7798, 0.4244, 0.8381], ["O", 0.1749, 0.7095, 0.9204], ["O", 0.3328, 0.1786, 0.9682], ["Ba", 0.0459, 0.4566, 0.8425], ["Ba", 0.6507, 0.527, 0.8087], ["O", 0.0108, 0.5085, 0.9666], ["Al", 0.3187, 0.3225, 0.9529], ["O", 0.5433, 0.0182, 0.6418], ["O", 0.4094, 0.4483, 0.7164], ["O", 0.2018, 0.9824, 0.7841], ["Ba", 0.6521, 0.7244, 0.6815], ["Ba", 0.9855, 0.2093, 0.927], ["Al", 0.7661, 0.5177, 0.8662], ["O", 0.2072, 0.895, 0.658], ["O", 0.1006, 0.0858, 0.6894], ["O", 0.4753, 0.7598, 0.7132], ["Ba", 0.7043, 0.2084, 0.8004], ["Ba", 0.2385, 0.1852, 0.7431], ["Ba", 0.3132, 0.0178, 0.9303], ["O", 0.0138, 0.039, 0.9675], ["O", 0.9478, 0.1832, 0.8168], ["O", 0.6809, 0.0057, 0.8426], ["Al", 0.9043, 0.6795, 0.7229], ["O", 0.1754, 0.337, 0.9668], ["O", 0.6551, 0.8021, 0.5806], ["O", 0.9206, 0.2286, 0.8724], ["O", 0.7934, 0.0192, 0.7019], ["O", 0.1798, 0.7176, 0.8632], ["O", 0.8964, 0.5367, 0.8904], ["O", 0.2359, 0.2243, 0.6257], ["O", 0.1685, 0.8383, 0.5825], ["Al", 0.8441, 0.5121, 0.5945], ["O", 0.1618, 0.823, 0.9674], ["O", 0.3389, 0.1835, 0.5783], ["O", 0.4656, 0.2558, 0.7798], ["O", 0.8226, 0.1468, 0.7644], ["Al", 0.8639, 0.8368, 0.878], ["O", 0.9669, 0.0002, 0.7707], ["Ba", 0.0276, 0.3583, 0.6164], ["Al", 0.9312, 0.0691, 0.6769], ["Al", 0.1591, 0.6651, 0.9541], ["Ba", 0.4942, 0.1862, 0.6178], ["O", 0.8053, 0.6249, 0.9682], ["Al", 0.9596, 0.6032, 0.7796], ["Ba", 0.2621, 0.3608, 0.6711], ["O", 0.0274, 0.0279, 0.5816], ["O", 0.186, 0.3335, 0.5789], ["O", 0.017, 0.7419, 0.7524], ["O", 0.6575, 0.3091, 0.9685], ["O", 0.3048, 0.0156, 0.7122], ["O", 0.4985, 0.999, 0.9678], ["Al", 0.6522, 0.1545, 0.9555], ["Ba", 0.9189, 0.8312, 0.9407], ["O", 0.0061, 0.7885, 0.6969], ["Ba", 0.1064, 0.8872, 0.8385], ["Ba", 0.9433, 0.3111, 0.7237], ["O", 0.029, 0.8388, 0.8915], ["O", 0.8563, 0.9295, 0.6525]]}, "definitions": "The barrier for holes is the channel's valence edge less the insulator's, and that for electrons is the insulator's conduction edge less the channel's. By our own rule, the glass's valence edge passes over one filled level for every 20 anions, which in oxides usually puts it 0.2 to 0.7 eV under the highest, and with nitrogen can put it further. Its conduction edge passes over up to as many empty levels that are spread over fewer than ten atoms.", "run_times": ["r²SCAN and HSE06 on the channel's crystal (8 atoms): 8 s on 16 vCPUs (Intel Xeon).", "melt, quench and vibrations of the glass with PET-MAD, 6 runs (99 atoms): 1,309 to 2,111 s each on 4 vCPUs (AMD EPYC).", "r²SCAN relaxation of the glass in the DFT code, 6 runs (99 atoms): 98 to 584 s each on 16 vCPUs (AMD EPYC).", "levels of the glass in the DFT code, once with HSE06 and twice with dielectric-dependent PBE0, 6 runs (99 atoms): 202 to 371 s each on 16 vCPUs (AMD EPYC).", "melt and quench of the insulator on the channel with PET-MAD, 10 runs (279 atoms): 486 to 1,387 s each on 16 vCPUs (AMD EPYC, Intel Xeon).", "r²SCAN relaxation of the stack in the DFT code, 10 runs (375 atoms): 350 to 1,085 s each on 16 vCPUs (Intel Xeon)."]}